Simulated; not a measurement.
{"formula": "Mn2Pd3Pt", "space_group": "Cmmm", "property": "magnetocrystalline anisotropy and orbital moments", "method": {"name": "r²SCAN with spin–orbit coupling, in the projected form, by second variation, summed by tetrahedra", "program": "dft", "known_error": "On 20 ferromagnetic metals in our tests, given their measured structures and orders, it had the measured easy direction for 16 and the anisotropy constant within a factor of two for 10, but another order can reverse its sign. r²SCAN has no unique form for spins that can tilt. On 60 random magnets with small cells, in the DFT code but with smearing, older PAW data and coarser k-meshes, the spin–orbit part in its multicollinear form, which we trust less, differed from the projected form's by a median of 21%, and had the other sign for 6. In the projected form, second variation came within 10% of self-consistent runs for 56 of the 58 of those that had both."}, "notes": ["With so heavy an element, second variation can be a third off a self-consistent result.", "The anisotropy is for 0 K, and includes the dipolar energy. We haven't tested the orbital moments against measurements.", "An element's sites are numbered as they come in the structure.", "The remaining notes are on the crystal's structure and ground state.", "r²SCAN can give a metal moments that are too large, or that the real one lacks, and can choose the wrong order.", "r²SCAN's large moments on Mn made several metals' volumes over 5% too large in our tests."], "structure": {"cell": {"a": 3.938, "b": 11.841, "c": 3.83}, "sites": [["Mn", "4i", 0, 0.3389, 0], ["Pd", "2c", 0.5, 0, 0.5], ["Pd", "4j", 0, 0.1695, 0.5], ["Pt", "2a", 0, 0, 0]], "relaxed_in": "r²SCAN", "starting_structure": "a calculated one from the Alexandria database"}, "values": {"anisotropy_constant_MJ_per_m3": 0.79, "anisotropy_energy_meV_per_magnetic_atom": 0.22, "easy_axis": "b", "hard_axis": "a", "direction_is_clear_of_the_k_point_error": true, "orbital_moments_μB": {"spins along b": {"Mn": 0.019, "Pd2": 0.003}, "spins along c": {"Mn": 0.027, "Pd2": 0.004}}}, "ground_state": {"method": "r²SCAN", "program": "dft", "energy_above_hull_meV_per_atom": 27, "magnetic_order": "antiferromagnetic"}, "notes_on_the_results": {"notes": ["In the calculated order, spins are opposed in all of the Mn–Mn pairs at 2.88 Å and in all at 3.81 Å. The real crystal's pattern can be another.", "Spin–orbit coupling is added to the collinear state by second variation. In r²SCAN the spin moments within atomic spheres are Mn ±4.14, Pd2 ±0.04 μB.", "The easiest direction is b. Spins along c cost 0.219 meV per magnetic atom more, and along a, the hardest, 0.341. The barrier between the first two is K = 0.79 MJ/m³, to within about 0.15 from the k-points and how they are summed.", "In meV per magnetic atom, the energy along c less that along b is made of +0.332 from spin–orbit coupling in second variation with smearing, +0.009 from removing the smearing and −0.122 from the dipolar fields between the atoms (without a sample's shape). Half the change in each element's spin–orbit energy is Mn −0.009, Pd −0.001, Pt +0.275. That splits what two elements cause together equally between them, and would add up to the first part if second order were exact.", "Orbital moments are means over a site's atoms, projected on orthogonalised (Löwdin) atomic orbitals, in second variation, and positive where parallel to the atom's spin.", "The dipolar part is summed over the spin density of the run without spin–orbit coupling. It leaves out each atom's field on itself, taking an atom to be all the points that lie nearest to it. With touching spheres as the atoms, it would be −0.123 meV per magnetic atom, in place of −0.122.", "In its projected form, r²SCAN sees the spin density only along the direction that is being tested, so a tilt of the spins away from that direction has no exchange field.", "The finest k-mesh has 16,200 points. The directions' energies are summed on it by tetrahedra, which have no smearing but converge more slowly with the k-mesh. The density, the spin and orbital moments and the elements' shares have a Gaussian smearing of 0.1 eV. The PAW data and the cutoff, of 627 eV, are the defaults of the DFT code."]}, "run_times": {"this_property": ["r²SCAN single point (6 atoms, 600 k-points, spin-polarised): 95 s on 4 vCPUs (Intel Xeon).", "NumPy and SciPy, dipolar sum over the spin density: 4 s on 4 vCPUs (Intel Xeon).", "r²SCAN single point with force-theorem magnetic anisotropy, continued from the converged state, 2 runs (6 atoms, 600 k-points, spin-polarised): 13 min (4,800-point k-mesh for the non-self-consistent bands) and 27 min (16,200-point k-mesh for the non-self-consistent bands) on 4 vCPUs (Intel Xeon).", "Together these used 2.8 vCPU-hours."]}}